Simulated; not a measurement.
{"formula": "BaSrCdAsP", "space_group": "Cmc2_1", "property": "band gap", "method": {"name": "HSE06, without phonons or spin–orbit coupling, but for the values that name the coupling", "program": "dft", "known_error": "In our tests on 150 semiconductors to which it gave 1 to 4 eV, HSE06 missed the measured gap by 0.3 eV on average, and was up to about 1 eV too narrow in ionic ones."}, "values": {"band_gap_eV": 1.37, "gap_type": "direct", "valence_top_at": "Γ", "conduction_bottom_at": "Γ", "least_direct_gap_eV": 1.37, "band_gap_with_spin_orbit_eV": 1.35}, "structure": {"cell": {"a": 4.463, "b": 17.225, "c": 7.605}, "sites": [["Ba", "4a", 0, 0.2066, 0], ["Sr", "4a", 0, 0.0335, 0.3388], ["Cd", "4a", 0, 0.4059, 0.1795], ["As", "4a", 0, 0.4394, 0.5451], ["P", "4a", 0, 0.1667, 0.5907]], "relaxed_in": "r²SCAN+rVV10", "starting_structure": "a calculated one from the Open Quantum Materials Database"}, "ground_state": {"method": "r²SCAN+rVV10", "program": "dft", "energy_above_hull_meV_per_atom": 0, "band_gap_eV": 1.06, "magnetic_order": "none"}, "notes_on_the_results": {"notes": ["The gap with spin–orbit coupling is HSE06's, less the 0.02 eV that the coupling takes from the gap in r²SCAN on this structure."]}, "run_times": {"this_property": ["HSE06 single point (10 atoms, 48 k-points): 12 s on 16 vCPUs (AMD EPYC).", "r²SCAN single point, 2 runs (10 atoms): 19 s (45 k-points) and 46 s (160 k-points) on 4 vCPUs (Intel Xeon).", "r²SCAN single point with band energies, 2 runs (10 atoms, 45 k-points): 30 s (bands at 4 k-points) and 50 s (bands at 62 k-points) on 4 vCPUs (Intel Xeon).", "r²SCAN+SOC single point with band energies (10 atoms, 45 k-points, with a search for the band edges over many further k-points): 62 s on 16 vCPUs (Intel Xeon).", "Together these used 29 vCPU-minutes.", "Of these, the runs added for a study of the band edges with spin–orbit coupling (methods run: r²SCAN, r²SCAN+SOC) used 26 vCPU-minutes.", "A calculation may also rest on runs that weren't added for it."]}}